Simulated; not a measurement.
{"material": "amorphous Nb₀.₉Sm₀.₁O₁.₇₅N₀.₄₄ on monolayer WSe₂", "family": "amorphous insulators on monolayer channels", "design": {"channel": "WSe2", "host": "Nb", "guest": "Sm", "share": 0.1, "nitrogen": 0.2}, "what": "band alignment of amorphous Nb₀.₉Sm₀.₁O₁.₇₅N₀.₄₄ and monolayer WSe₂, as the mean of 16 stacks", "method": "A stack is periodic, with one perfect trigonal prismatic sheet of 12 formula units between the two faces of a film of the insulator. The film was melted and quenched alone by the learned potential PET-MAD, with every mass set to 25 u, and four hydrogens on each face, which extra anions balance (two H₂O in an oxide). Restraints kept it within 21 Å, the anions apart, and each hydrogen on an anion near its face. That potential, with D3's dispersion, laid the sheet on the film and set the stack's height. Then r²SCAN+rVV10 relaxed its atoms for up to about eight steps at Γ, and r²SCAN at one other k-point lined up the sheet and the film's middle by the potentials at their atoms. The insulator's edges are medians over 5 cells of the glass alone, which PET-MAD quenched and r²SCAN relaxed. They are from PBE0 with 1/ε∞ of exact exchange, in one snapshot of PET-MAD's zero-point and 300 K vibrations. The sheet is cut from the 2H crystal, as r²SCAN+rVV10 relaxes that. Its edges are the free sheet's in HSE06, each moved as spin–orbit coupling moves r²SCAN's. The code is our DFT code, but for the crystal, the spin–orbit shifts and the glass's ε∞, which are VASP's. The optical permittivity is from r²SCAN in VASP.", "check_against_measurements": {"summary": "This method failed its check, against 20 barriers for holes by photoemission on MoS₂ and WS₂ of one or more layers. A change of insulator was 1.31 eV off (root mean square), where 0.5 was allowed and predicting no change gives 1.28. The values were 1.0 eV off, and the worst, one each of TiO₂ and ZnO, 2.5 eV. Three changes of channel on silica were 0.95 eV off, against 0.57. Six conduction edges by internal photoemission were from 0.4 eV too low to 1.4 eV too high. These figures are from before hydrogen was tethered to the anions in the melt. The channel's gap, which the barrier for electrons subtracts, is unchecked, as are the density, the permittivity and the bonds.", "properties": {}}, "known_limit": "Where our DFT code holds a lanthanide's 4f shell in the core, it uses pslibrary's PAW files with an added f projector. That projector was set by agreement with VASP, so a repeat in VASP isn't wholly independent.", "caveats": ["The barriers rest on the dipoles of the film's faces, which the potential and the assumed amount of hydrogen set, and the standard errors leave that out. The potential feels no long-range field, and nothing keeps a film unpolarised. So a stack's barriers are for the film's middle, between faces whose own can differ by 2 eV. An insulator that is grown on a sheet may meet it quite differently, and its screening of the sheet's gap isn't included.", "A stack has a gap if r²SCAN gives it over 0.3 eV at its one k-point. The others are averaged in, and the mean is unsound if they are the majority.", "The learned potential treated Sm as Y. DFT has Sm with its 4f shell in the core, so the edges leave out any 4f levels.", "By our own rule, a cell is partly crystallised if its cations' strongest Bragg peak is over half a perfect crystal's. Glassy ones have 0.15 to 0.4 of it, and some lie between.", "The hybrid's gaps of these glasses can miss those of real films by about 2 eV either way. Silica's is 9.9 eV against a measured 8.9 (Afanas'ev and Stesmans, 2000).", "The quick quench leaves defects in some films, such as molecules of water, or silicon with under four anions."], "percent_of_stacks_with_a_gap": 93.75, "channel_gap_ev": 1.763, "values": {"electron_barrier_ev": -0.535, "hole_barrier_ev": 2.703, "insulator_gap_ev": 3.932}, "standard_errors_of_sampling": {"electron_barrier_ev": 0.117, "hole_barrier_ev": 0.125, "insulator_gap_ev": 0.107}, "standard_deviation_between_stacks_ev": 0.412, "with_the_glass_edges_from": {"r2scan": {"electron_barrier_ev": -0.976, "hole_barrier_ev": 2.062}, "hse06": {"electron_barrier_ev": -0.697, "hole_barrier_ev": 2.592}, "dielectric_dependent_pbe0_at_rest": {"electron_barrier_ev": -0.394, "hole_barrier_ev": 2.734}}, "partly_crystallised_but_counted_with_the_rest": {"stacks": "0 of 16", "cells_of_the_glass": "0 of 5"}, "estimate_for_four_sheets": {"how": "No such stack was calculated. Four free sheets' edges are placed by the potentials at their outermost sheet's atoms, in the monolayer's line-up. They are from a 6×6 k-mesh, which can widen the gap by about 0.1 eV.", "electron_barrier_ev": -0.419, "hole_barrier_ev": 2.76, "channel_gap_ev": 1.59}, "definitions": "The barrier for holes is the channel's valence edge less the insulator's, and that for electrons is the insulator's conduction edge less the channel's. By our own rule, the glass's valence edge passes over one filled level for every 20 anions, which in oxides usually puts it 0.2 to 0.7 eV under the highest, and with nitrogen can put it further. Its conduction edge passes over up to as many empty levels that are spread over fewer than ten atoms.", "run_times": ["r²SCAN and HSE06 on the channel in our DFT code, 2 runs (3 to 12 atoms): 24 to 45 s each on 16 vCPUs (AMD EPYC, Intel Xeon).", "melt, quench and vibrations of the glass with PET-MAD, 6 runs (102 atoms): 1,970 to 2,601 s each on 4 vCPUs (AMD EPYC).", "r²SCAN relaxation of the glass in our DFT code, 5 runs (102 atoms): 301 to 576 s each on 16 vCPUs (AMD EPYC).", "levels of the glass in our DFT code, once with HSE06 and twice with dielectric-dependent PBE0, 5 runs (102 atoms): 281 to 441 s each on 16 vCPUs (AMD EPYC, Intel Xeon).", "r²SCAN relaxation of the glass in our DFT code, with no result: 318 s on 16 vCPUs (AMD EPYC).", "melt and quench of the film with PET-MAD, 16 runs (132 atoms): 1,771 to 2,637 s each on 4 vCPUs (AMD EPYC).", "relaxation of the sheet on the film with PET-MAD and D3, 16 runs (168 atoms): 226 to 807 s each on 4 vCPUs (AMD EPYC, Intel Xeon).", "r²SCAN+rVV10 relaxation of the stack in our DFT code, 16 runs (168 atoms): 99 to 246 s each on 16 vCPUs (AMD EPYC, Intel Xeon)."]}